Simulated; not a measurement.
{"formula": "Rb2AuBr5", "space_group": "I4mm", "property": "refractive index and optical absorption", "method": {"name": "r²SCAN+rVV10 by independent particles, moved to HSE06's gap, without excitons, local fields, phonons or spin–orbit coupling", "program": "dft", "known_error": "In our tests on 54 crystals with direct gaps over 1.2 eV, it missed the refractive index measured below the gap by 3% on average, while Abbe numbers were about a quarter too high, and absorption near the edge was often only half the measured."}, "notes": ["If p, d or f levels of Au form a band edge, spin–orbit coupling mixes them, which can shrink the spread between polarisations.", "Coordinates of k are in the reciprocal axes of the conventional cell."], "caution": "The crystal's structure or ground state is in some doubt; see the notes after the results.", "values": {"refractive_index_at_long_wavelengths": 2.51, "electronic_permittivity": 6.52, "refractive_index_at_589_nm": 1.53, "refractive_index_at_589_nm_by_polarisation": {"across c": 1.34, "along c": 1.91}, "birefringence_at_long_wavelengths": 1.021, "birefringence_at_589_nm": 0.573, "abbe_number": null, "onset_of_direct_absorption_at_1_per_μm_eV": 1.53, "onset_above_band_gap_eV": 0.03, "onset_of_direct_absorption_at_10_per_μm_eV": 1.64, "direct_absorption_at_589_nm_per_μm": 57, "efficiency_of_an_ideal_solar_cell_0.5_μm_thick_by_direct_absorption_percent": 30.9}, "structure": {"cell": {"a": 7.78, "c": 9.056}, "sites": [["Rb", "4b", 0, 0.5, 0], ["Au", "2a", 0, 0, 0.2343], ["Br", "2a", 0, 0, 0.894], ["Br", "8c", 0.2255, 0.2255, 0.2539]], "relaxed_in": "r²SCAN+rVV10", "starting_structure": "a calculated one from the Alexandria database"}, "ground_state": {"method": "r²SCAN+rVV10", "program": "dft", "energy_above_hull_meV_per_atom": 28, "magnetic_order": "none"}, "notes_on_the_results": {"notes": ["Every transition is moved up by 0.44 eV, which makes the least direct gap 1.52 eV, as in HSE06. The band gap in HSE06 is 1.50 eV, and without phonons nothing is absorbed between the two.", "The transition across r²SCAN+rVV10's least direct gap, at the zone-boundary point k = (0.5, 0.5, 0), is allowed: its Kane energy 2|p|²/m is 1.47 eV, as a mean over polarisations (2.2 across c and 0.00 along c).", "Some polarisation reaches 1 per μm at 1.52 eV, and at 1.71 eV all of them do, a spread of 0.19 eV. By axis, it is first reached at 1.52 eV across c and 1.71 eV along c.", "Up to 9 eV, the mean ε₂, smoothed by 0.1 eV, has 5 peaks, of which the lowest in energy and the most prominent are 19 at 1.9 eV, 1.6 at 3.1 eV, 3.1 at 4.9 eV and 4.7 at 8.5 eV.", "Light of 589 nm lies above the direct gap, so the index there is the real part of a complex one, which we haven't tested and which can change fast with the wavelength. The mean index doesn't rise from 656 nm to 486, where it is 3.53 and 0.91, so it has no Abbe number.", "The mean indices, the absorption, its onsets and the efficiency are from n and k averaged over the three principal polarisations, whose permittivities are the eigenvalues of the complex tensor. The electronic permittivity is the mean of those eigenvalues in the static limit, and so needn't be the mean index squared. At 589 nm the three polarisations have indices of 1.34, 1.34 and 1.91, and coefficients 4πk/λ of 84, 84 and 2.4 per μm. Where the polarisations differ much, a real film or powder can be far from their mean, depending on its grains' size and orientation. For the first and second polarisations, ε₁ is negative, and a flat face would reflect 75% of the light, so the coefficient says how fast light dies away inside the crystal, and not how much of a beam is absorbed. Strong transitions at lower photon energies push at least one polarisation's ε₁ near or below zero there. Local fields and those transitions' lifetimes would move and weaken that resonance, so the values at this wavelength are only rough.", "Sunlight (AM1.5G) offers 29.1 mA/cm² above the band gap of 1.50 eV, of which a film 500 nm thick on a mirror, with no reflection at its front, absorbs 28.0. With only the radiative loss of a perfect absorber with that gap, a film's efficiency would be 30.9%.", "Spin–orbit coupling, which is left out, narrows the band gap by 0.05 eV, but hardly changes the least direct one.", "The onsets share the error of HSE06's gap. In our one test on a compound with trivalent Cu, Ag or Au, the mixed-valent AgO, HSE06's gap was a few tenths of an eV narrower than the measured one. But that measurement is probably of its wider, direct gap, so the test may show no error. HSE06 often overstates other metals' gaps between d levels.", "The remaining notes are on the crystal's structure and ground state.", "In our tests on compounds of Rh, Ir, Pd, Pt or Au with oxygen or a halogen, so narrow a gap in r²SCAN+rVV10 was typically 45 to 65% narrower than HSE06's, which may itself be too wide."]}, "run_times": {"this_property": ["HSE06 single point with band energies (8 atoms, 75 k-points, bands at 6 k-points): 18 s on 16 vCPUs (AMD EPYC).", "r²SCAN+rVV10 single point with independent-particle optics (8 atoms, 75 k-points, 84 bands, k·p interpolation between the k-points): 66 s on 4 vCPUs (Intel Xeon).", "r²SCAN+rVV10 single point with independent-particle optics (8 atoms, 75 k-points, 1 k-point for the optics, 14 empty bands): 28 s on 4 vCPUs (Intel Xeon).", "Together these used 11 vCPU-minutes."]}}